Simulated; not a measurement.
{"formula": "V2SiC", "space_group": "P6_3/mmc", "property": "electric field gradients and quadrupole couplings", "method": {"name": "r²SCAN", "program": "dft", "known_error": "In our tests on 74 crystals, 83 quadrupole couplings of various elements lay typically 10% from the measured ones, and within 25% four times in five, though small ones can be far off."}, "notes": ["The gradients are for atoms at rest. Vzz is the tensor's principal value of largest size. A coupling is the size of eQVzz/h, for the isotope's tabulated quadrupole moment Q (Stone, IAEA, INDC(NDS)-0833, 2021)."], "caution": "Some of these results are doubtful; see the notes after them.", "values": {"sites": {"V": {"Vzz_1e21_V_per_m2": 0.18, "asymmetry": 0.0, "Vzz_axis": "along c", "isotope": "51V", "quadrupole_coupling_size_MHz": 0.223, "highest_NQR_line_MHz": 0.048}, "Si": {"Vzz_1e21_V_per_m2": -6.71, "asymmetry": 0.0}, "C": {"Vzz_1e21_V_per_m2": -0.05, "asymmetry": 0.0}}}, "structure": {"cell": {"a": 2.947, "c": 11.884}, "sites": [["V", "4f", "1/3", "2/3", 0.5935], ["Si", "2c", "1/3", "2/3", 0.25], ["C", "2a", 0, 0, 0]], "relaxed_in": "r²SCAN", "starting_structure": "a calculated one from the Alexandria database"}, "ground_state": {"method": "r²SCAN", "program": "dft", "energy_above_hull_meV_per_atom": 41, "magnetic_order": "none"}, "notes_on_the_results": {"notes": ["By Löwdin's projections, V's d orbitals hold 3.98 electrons, and dxy + dx²−y² − (dxz + dyz)/2 − dz² is −0.07, with z along the axis of Vzz. These counts move charge from anions to cations, so they compare only between sites with like neighbours, and to about 0.03 electron. A positive imbalance makes Vzz more positive, but uneven p orbitals, which aren't counted, often outweigh it.", "At Si and C, a coarser mesh of k-points may change the gradient by up to a quarter, or by 0.04 × 10²¹ V/m² where it is small."]}, "run_times": {"this_property": ["r²SCAN single point with electric field gradients (8 atoms, 5,488 k-points): 10 s on 16 vCPUs (AMD EPYC).", "r²SCAN single point with electric field gradients (8 atoms, 2,904 k-points): 17 s on 4 vCPUs (AMD EPYC).", "r²SCAN single point (8 atoms, 1,445 k-points): 10 s on 4 vCPUs (AMD EPYC).", "Together these used 4.5 vCPU-minutes."]}}